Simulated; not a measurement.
{"formula": "Hf3SiO8", "space_group": "P-43m", "property": "infrared spectrum", "method": {"name": "r²SCAN, from the harmonic vibrations at Γ and the Born charges", "program": "dft", "known_error": "In our tests of r²SCAN on 200 measured infrared and Raman lines of 41 crystals, half of the frequencies were within 1.6% and nine in ten within 7%, soft ones worst, but no intensity was compared with a measurement."}, "notes": ["By symmetry, the optical modes are 2A1 + 2E, seen in Raman spectra alone; 6T2, seen in both Raman and infrared spectra; and 3T1, seen in neither.", "Only a few kinds of bond are examined in naming a mode's motion, so it may also stretch others.", "The lines are at their harmonic, transverse frequencies. Stability away from Γ wasn't calculated. Intensities are areas, averaged over directions and for a mole of the formula as it's written. A relative one has the largest as 100, and is null where symmetry forbids the line. Only the main shares of the kinetic energy are given.", "The values leave out spin–orbit coupling.", "The remaining notes are on the crystal's structure and ground state.", "The gap in r²SCAN is typically 20 to 30% too narrow, by our tests."], "structure": {"cell": {"a": 4.998}, "sites": [["Hf", "3c", 0, 0.5, 0.5], ["Si", "1a", 0, 0, 0], ["O", "4e", 0.193, 0.193, 0.193], ["O", "4e", 0.6957, 0.6957, 0.6957]], "relaxed_in": "r²SCAN", "starting_structure": "a calculated one from the Alexandria database"}, "values": {"infrared_active_lines": 6, "strongest_line_cm-1": 580, "its_intensity_km_per_mol": 6082, "total_intensity_km_per_mol": 11907, "highest_polar_longitudinal_frequency_cm-1": 894, "lines": [{"frequency_cm-1": 85, "symmetry": "T1", "relative_intensity": null, "raman_active": false, "kinetic_energy": "Hf 87%"}, {"frequency_cm-1": 199, "symmetry": "T2", "relative_intensity": 30, "raman_active": true, "kinetic_energy": "Hf 57%, O 35%"}, {"frequency_cm-1": 257, "symmetry": "T2", "relative_intensity": 40, "raman_active": true, "kinetic_energy": "Hf 58%, O 41%"}, {"frequency_cm-1": 290, "symmetry": "T1", "relative_intensity": null, "raman_active": false, "kinetic_energy": "O 88%", "motion": "turns SiO₄ groups"}, {"frequency_cm-1": 319, "symmetry": "T2", "relative_intensity": 0, "raman_active": true, "kinetic_energy": "O 68%, Si 30%"}, {"frequency_cm-1": 340, "symmetry": "E", "relative_intensity": null, "raman_active": true, "kinetic_energy": "O 100%", "motion": "bends SiO₄ groups"}, {"frequency_cm-1": 470, "symmetry": "A1", "relative_intensity": null, "raman_active": true, "kinetic_energy": "O 100%"}, {"frequency_cm-1": 547, "symmetry": "T2", "relative_intensity": 0, "raman_active": true, "kinetic_energy": "O 89%", "motion": "bends SiO₄ groups"}, {"frequency_cm-1": 566, "symmetry": "T1", "relative_intensity": null, "raman_active": false, "kinetic_energy": "O 99%", "motion": "stretches Hf–O"}, {"frequency_cm-1": 580, "symmetry": "T2", "relative_intensity": 100, "raman_active": true, "kinetic_energy": "O 81%, Si 16%", "motion": "stretches Hf–O"}, {"frequency_cm-1": 719, "symmetry": "E", "relative_intensity": null, "raman_active": true, "kinetic_energy": "O 100%", "motion": "stretches Hf–O"}, {"frequency_cm-1": 799, "symmetry": "A1", "relative_intensity": null, "raman_active": true, "kinetic_energy": "O 100%", "motion": "stretches Si–O symmetrically"}, {"frequency_cm-1": 829, "symmetry": "T2", "relative_intensity": 25, "raman_active": true, "kinetic_energy": "O 67%, Si 32%", "motion": "stretches Si–O antisymmetrically"}]}, "ground_state": {"method": "r²SCAN", "program": "dft", "energy_above_hull_meV_per_atom": 69, "magnetic_order": "none"}, "notes_on_the_results": {"notes": ["The Born charges, as means over directions and each element's atoms, are 5.17 for Hf, 3.81 for Si and −2.42 for O. A line's dipole needn't follow from the mean Born charges, since their principal values run from −3.11 to −1.47 for O. A flat surface's strongest phonon polariton, at which the permittivity is −1, lies at 874 cm⁻¹."]}, "run_times": {"this_property": ["r²SCAN DFPT Γ-point phonons, permittivity and Born charges with their ground state (12 atoms, 5×5×5 k-mesh, further k-points of its own for the field's response): 63 s on 4 vCPUs (Intel Xeon 6975P-C)."]}}